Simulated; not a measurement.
{"formula": "C22H16N2O12", "space_group": "P-1", "property": "band gap", "method": {"name": "HSE06, without phonons or spin–orbit coupling, but for the values that name the coupling", "program": "dft", "known_error": "In our tests on crystals of molecules or rare-gas atoms, HSE06's gap was 2 to 4.6 eV narrower than our G₀W₀'s and 3.8 narrower than one measured band gap, though 0.3 above one edge of absorption."}, "notes": ["Coordinates of k are in the reciprocal axes of the conventional cell."], "structure": {"cell": {"a": 7.086, "b": 7.373, "c": 9.874, "alpha": 71.28, "beta": 85.63, "gamma": 76.25}, "sites": [["C", "2i", 0.0211, 0.0613, 0.1197], ["C", "2i", 0.0713, 0.0951, 0.2552], ["C", "2i", 0.0954, 0.8082, 0.9975], ["C", "2i", 0.11, 0.8749, 0.1122], ["C", "2i", 0.2136, 0.6026, 0.0125], ["C", "2i", 0.2335, 0.4024, 0.4872], ["C", "2i", 0.2798, 0.1999, 0.5499], ["C", "2i", 0.2801, 0.5198, 0.5578], ["C", "2i", 0.3739, 0.1186, 0.6821], ["C", "2i", 0.4156, 0.2416, 0.7502], ["C", "2i", 0.4332, 0.9008, 0.7426], ["H", "2i", 0.0583, 0.628, 0.8248], ["H", "2i", 0.1645, 0.467, 0.3834], ["H", "2i", 0.1976, 0.7753, 0.2024], ["H", "2i", 0.2444, 0.1036, 0.4972], ["H", "2i", 0.2498, 0.6788, 0.5173], ["H", "2i", 0.4006, 0.5299, 0.7338], ["H", "2i", 0.4139, 0.3192, 0.119], ["H", "2i", 0.4841, 0.1918, 0.854], ["O", "2i", 0.0321, 0.2735, 0.2625], ["O", "2i", 0.1552, 0.9557, 0.3529], ["O", "2i", 0.1885, 0.5139, 0.9275], ["O", "2i", 0.3357, 0.5254, 0.1125], ["O", "2i", 0.3885, 0.7977, 0.6803], ["O", "2i", 0.4657, 0.1664, 0.1394], ["N", "2i", 0.3687, 0.4358, 0.6857]], "relaxed_in": "r²SCAN+rVV10", "starting_structure": "a measured one from the Crystallography Open Database"}, "values": {"band_gap_eV": 4.25, "gap_type": "indirect", "valence_top_at": "zone-boundary point k = (0, 0.5, 0)", "conduction_bottom_at": "zone-boundary point k = (0.5, 0.5, 0.5)", "least_direct_gap_eV": 4.3, "least_direct_gap_at": "zone-boundary point k = (0.5, 0.5, 0.5)", "band_gap_with_spin_orbit_eV": 4.25}, "ground_state": {"method": "r²SCAN+rVV10", "program": "dft", "energy_above_hull_meV_per_atom": 184, "band_gap_eV": 3.04, "magnetic_order": "none"}, "notes_on_the_results": {"notes": ["Spin–orbit coupling doesn't change the gap in r²SCAN on this structure, and so is taken not to change HSE06's."]}, "run_times": {"this_property": ["HSE06 single point with band energies (52 atoms, 12 k-points, bands at 6 k-points): 25 s on 16 vCPUs (AMD EPYC).", "r²SCAN single point, 2 runs (52 atoms): 7 s (24 k-points) and 21 s (100 k-points) on 16 vCPUs (AMD EPYC).", "r²SCAN single point with band energies, 3 runs (52 atoms, 24 k-points): from 9 s (bands at 15 k-points) to 20 s (bands at 91 k-points) on 16 vCPUs (AMD EPYC), summing to 41 s.", "r²SCAN+SOC single point with band energies (52 atoms, 24 k-points, with a search for the band edges over many further k-points): 22 s on 16 vCPUs (AMD EPYC).", "Together these used 31 vCPU-minutes.", "Of these, the runs added for a study of the band edges with spin–orbit coupling (methods run: r²SCAN, r²SCAN+SOC) used 24 vCPU-minutes.", "A calculation may also rest on runs that weren't added for it."]}}